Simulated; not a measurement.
{"formula": "C14H12ClN5", "space_group": "P-1", "property": "relaxed structure and formation energy", "method": {"name": "r²SCAN+rVV10", "program": "dft", "known_error": "On molecular and organic crystals with hydrogen in our tests, none with a Hubbard U, it put 14 formation energies 0.1 eV per atom below their measured enthalpies, and made volumes 5% too small, on average. Its competing phases and elements may have used any of our builds. Put on one zero, their energies agreed within 0.13 meV per atom in nine of ten, but about one magnetic run in fifty ended in another state."}, "notes": ["The hull is built from a list of measured and predicted phases of these elements, in the same method. Most of those were relaxed by a learned potential and then loosely by DFT, which in a few left the potential's cell as it was.", "The formation energy leaves out zero-point energy, which matters with so much hydrogen, and in our tests those of compounds rich in N–H bonds lay 0.06 to 0.19 eV per atom below their measured enthalpies.", "The cohesive energy is relative to free atoms, and not to free molecules.", "An organic compound can lie far above the hull and still keep, since its bonds change only over high barriers.", "The groups are judged by their atoms' distances, and leave out bonds to metals.", "A label such as C1 counts that element's sites, in the structure's order.", "The formation energy is relative to graphite, H₂ molecules, N₂ molecules and Cl₂ molecules.", "Our list of phases has no other structure of this formula, so none was compared.", "In a crystal of molecules, the gap in r²SCAN+rVV10 was typically 35 to 45% narrower than by G₀W₀ in our tests."], "structure": {"cell": {"a": 8.3, "b": 8.387, "c": 10.065, "alpha": 93.96, "beta": 112.34, "gamma": 94.07}, "sites": [["C", "2i", 0.0037, 0.248, 0.441], ["C", "2i", 0.0549, 0.3709, 0.3753], ["C", "2i", 0.1202, 0.2108, 0.5734], ["C", "2i", 0.2186, 0.4578, 0.4407], ["C", "2i", 0.2592, 0.0376, 0.8742], ["C", "2i", 0.2714, 0.0837, 0.2796], ["C", "2i", 0.2867, 0.2944, 0.641], ["C", "2i", 0.2964, 0.8093, 0.1902], ["C", "2i", 0.3335, 0.4186, 0.5732], ["C", "2i", 0.3265, 0.5391, 0.1151], ["C", "2i", 0.385, 0.0874, 0.8217], ["C", "2i", 0.4067, 0.2603, 0.7923], ["C", "2i", 0.3999, 0.6953, 0.1701], ["C", "2i", 0.4903, 0.9787, 0.7973], ["H", "2i", 0.0453, 0.8635, 0.1358], ["H", "2i", 0.079, 0.1156, 0.6247], ["H", "2i", 0.071, 0.6645, 0.1339], ["H", "2i", 0.1256, 0.8172, 0.6097], ["H", "2i", 0.177, 0.1333, 0.1876], ["H", "2i", 0.2023, 0.0238, 0.3379], ["H", "2i", 0.2552, 0.5555, 0.3892], ["H", "2i", 0.3645, 0.1798, 0.3523], ["H", "2i", 0.3682, 0.3342, 0.8674], ["H", "2i", 0.3651, 0.78, 0.8295], ["H", "2i", 0.4608, 0.4877, 0.6241], ["H", "2i", 0.4294, 0.244, 0.1616], ["N", "2i", 0.1278, 0.7776, 0.1728], ["N", "2i", 0.1521, -0.0006, 0.9177], ["N", "2i", 0.2695, 0.4059, 0.0705], ["N", "2i", 0.3684, 0.9673, 0.2343], ["N", "2i", 0.4638, 0.8181, 0.7999], ["Cl", "2i", 0.0879, 0.5819, 0.7912]], "relaxed_in": "r²SCAN+rVV10", "before_relaxation": {"source": "a measured one from the Crystallography Open Database", "space_group": "P-1", "cell": {"a": 8.389, "b": 8.468, "c": 10.257, "alpha": 93.15, "beta": 112.48, "gamma": 93.93}, "sites": [["C", "2i", 0.0057, 0.2498, 0.4415], ["C", "2i", 0.0572, 0.3693, 0.3769], ["C", "2i", 0.1194, 0.2132, 0.5734], ["C", "2i", 0.2184, 0.4557, 0.4403], ["C", "2i", 0.2568, 0.0383, 0.8743], ["C", "2i", 0.2793, 0.0783, 0.2816], ["C", "2i", 0.2834, 0.295, 0.6401], ["C", "2i", 0.3045, 0.8088, 0.1919], ["C", "2i", 0.3304, 0.4173, 0.5726], ["C", "2i", 0.331, 0.5408, 0.1155], ["C", "2i", 0.3816, 0.0898, 0.8211], ["C", "2i", 0.4013, 0.2604, 0.7911], ["C", "2i", 0.4065, 0.6952, 0.1722], ["C", "2i", 0.4872, 0.9842, 0.7979], ["H", "2i", 0.075, 0.85, 0.145], ["H", "2i", 0.0844, 0.1308, 0.6188], ["H", "2i", 0.086, 0.685, 0.145], ["H", "2i", 0.1057, 0.807, 0.6031], ["H", "2i", 0.1945, 0.121, 0.1992], ["H", "2i", 0.2189, 0.0245, 0.3343], ["H", "2i", 0.2516, 0.5389, 0.3947], ["H", "2i", 0.3609, 0.1654, 0.3432], ["H", "2i", 0.3677, 0.3263, 0.8587], ["H", "2i", 0.373, 0.78, 0.822], ["H", "2i", 0.4409, 0.4758, 0.6176], ["H", "2i", 0.45, 0.226, 0.155], ["N", "2i", 0.1359, 0.7759, 0.1755], ["N", "2i", 0.1529, 0.0004, 0.9178], ["N", "2i", 0.2733, 0.4112, 0.0711], ["N", "2i", 0.3748, 0.964, 0.2339], ["N", "2i", 0.4603, 0.8223, 0.802], ["Cl", "2i", 0.084, 0.583, 0.7894]]}}, "values": {"formation_energy_eV_per_atom": 0.005, "energy_above_hull_meV_per_atom": 264, "cohesive_energy_eV_per_atom": 5.03, "band_gap_eV": 3.4, "gap_is_direct": false, "least_direct_gap_eV": 3.44, "density_g_per_cm3": 1.48, "volume_Å3_per_atom": 10.04, "magnetic_order": "none", "covalent_groups_of_non_metals_per_formula_unit": {"C14H12ClN5": 1}, "dimensions_of_bonding": 0, "is_polar": false, "nearest_neighbours_Å": {"H–N": 1.01, "C–H": 1.08, "C–N": 1.17, "C–C": 1.38, "C–Cl": 1.74}, "neighbours": {"C1, C3, C4 and C9": "1 H at 1.08 Å and 2 C at 1.39 Å (C–C–C 119 to 121°)", "C2": "2 C at 1.39 Å (121° apart) and 1 Cl at 1.74 Å", "C5 and C10": "1 N at 1.17 Å and 1 C at 1.39 Å (N–C–C 178°)", "C6": "3 H at 1.09 Å and 1 N at 1.46 Å", "C7, C11 and C13": "3 C at 1.38 to 1.53 Å", "C8 and C14": "2 N at 1.35 to 1.38 Å and 1 C at 1.38 Å", "C12": "1 H at 1.10 Å and 3 C (2 at 1.51 and 1 at 1.53 Å)", "H1 and H12": "1 N at 1.02 Å, facing 1 N at 1.99 Å (N–H···N 163 to 166°)", "H2, H4, H5, H6, H7, H8, H9 and H11": "1 C at 1.08 to 1.10 Å", "H3 and H10": "1 N at 1.01 Å, facing 1 Cl at 2.63 to 2.68 Å (N–H···Cl 140 to 151°)", "N1 and N5": "2 H at 1.01 to 1.02 Å (113 to 114° apart) and 1 C at 1.35 Å", "N2 and N3": "1 C at 1.17 Å", "N4": "3 C (2 at 1.38 and 1 at 1.46 Å)", "Cl": "1 C at 1.74 Å"}, "lowest_mixture_of_other_formulas": [{"formula": "C", "share_of_atoms": 0.406}, {"formula": "NH3", "space_group": "P2_13", "share_of_atoms": 0.25, "formation_energy_eV_per_atom": -0.365, "structure_is_from": "the Materials Project"}, {"formula": "NH4Cl", "space_group": "P-43m", "share_of_atoms": 0.188, "formation_energy_eV_per_atom": -0.706, "structure_is_from": "the Materials Project"}, {"formula": "C3H6N6", "space_group": "P2_1/c", "share_of_atoms": 0.156, "formation_energy_eV_per_atom": -0.23}], "energy_above_that_mixture_meV_per_atom": 264}, "measured": ["Measured at 100 K: a = 8.389 Å, b = 8.468 Å, c = 10.257 Å, α = 93.15°, β = 112.48° and γ = 93.93° (Purushothaman et al., Acta Crystallographica E, 2014; COD 2239716). The relaxed volume is 3.9% smaller. In the measured cell, the relaxed fractional coordinates put every atom but H within 0.08 Å of its measured place, and every H within 0.27 Å. A measured place of H is often rough, above all where it was found with X-rays, which hardly see H and put it too near the atom that it is bonded to."], "notes_on_the_results": {"notes": ["DFT reaches this structure both by itself and after a learned potential has taken the relaxation's first steps. No distortion of lower symmetry was looked for, except any that an order of spins or orbitals brings, so the crystal may be unstable against one.", "The strongest bonds, judged by their lengths, form separate C₁₄H₁₂N₅Cl groups, and the shortest contact between those is H–N at 1.99 Å. Between atoms other than H it is N–N at 2.98 Å.", "No moments survive from a start with parallel spins.", "The band gap is indirect, from the zone-boundary point k = (0.5, 0, 0) to a point near k = (0.2, 0.34, −0.08). The least direct gap lies at a point near k = (0.34, 0.19, 0.01). Here k is in the reciprocal axes of the conventional cell."]}, "run_times": {"relaxation_and_ground_state": ["The learned potential PET-MAD, first guess at the structure, which DFT may not use (64 atoms): 30 s on 4 vCPUs (Intel Xeon).", "r²SCAN+rVV10 single point, 2 runs (64 atoms, 18 k-points, spin-polarised): 17 to 30 s each on 16 vCPUs.", "r²SCAN+rVV10 relaxation, 4 runs (64 atoms): from 16 s (12 k-points, 6 steps) to 37 s (75 k-points, 2 steps) on 16 vCPUs, summing to 1.8 min.", "r²SCAN+rVV10 single point with band energies, 3 runs (64 atoms, 18 k-points): from 20 s (bands at 60 k-points) to 28 s (bands at 15 k-points) on 16 vCPUs, summing to 72 s.", "Together these used 62 vCPU-minutes."]}}